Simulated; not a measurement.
{"title": "Diffusion of La through IrAl, by Ir vacancies", "series": ["Guests in IrAl, on the Ir site", "La in intermetallic compounds, on a host atom's site"], "method": "Plane-wave PAW DFT in our DFT code, in a neutral periodic cell of the ideal crystal, of fixed size, at 0 K, with no zero-point energy or spin–orbit coupling. The learned potential PET-OMat-S 1.0 proposed starting structures, and gives none of the values. r²SCAN relaxed them with quicker settings: a 2×2×2 k-mesh, a smearing of 0.2 eV, coarser grids, larger cores for a host's late metals, and plane waves that fade out around 390 eV. r²SCAN's energies are single points at those structures, on a 5×5×5 mesh (interpolated from a coarser one) with that cutoff at 570 eV and a search for lower electronic and magnetic states, and are extrapolated from a smearing of 0.1 eV to none. PBEsol, RPBE and optB86b-vdW gave single points on the coarse mesh, with spin only where r²SCAN has moments and with those structures stretched to each one's own lattice, and take r²SCAN's correction for the mesh.", "search": "The potential found 13 forms and tried 83 paths between them. r²SCAN then made 12 relaxations, screened the saddles that could matter by single points, and made 8 climbing-image elastic bands, from bent starts. No saddle's vibrations were calculated. The search allows one vacancy, within 5.4 Å of the guest, and at most one host atom on a wrong site, so it leaves out clusters of vacancies. This is diffusion through the perfect lattice, while in a real film grain boundaries are often much faster.", "definitions": "The migration barrier is the highest saddle of the lowest path found on which the guest can travel without end, over the defect's lowest form. The pair has to travel as a whole, so the vacancy must also get round the guest, or leave it and come back. A binding energy is positive where the two attract. The activation energies are the highest saddle over the lone guest on its site, with and without the cost of making the vacancy, and hold at low temperature while few guests are paired. But where a vacancy costs less than the binding energy, most guests on these sites are paired in equilibrium, so the one with equilibrium vacancies counts from the pair, and equals the migration barrier. Clusters aren't allowed for. A guest that prefers another sort of site has to pay that difference too. A removed host atom joins its own pure element (face-centred cubic Ir; face-centred cubic Al), so energies for different sites aren't for one equilibrium. A relaxation volume is by how much the defect would swell a free crystal, and directions are on the conventional cell's three axes.", "known_errors": "Against measurements, the main method's activation energies with equilibrium vacancies, taken at a pure element's chemical potential or midway between the two and not at these records' narrower limits, were 51% off on average (2.25 eV, and at worst 101% too high, for Mo in MoSi₂) for 10 cases in TiC, ZrC, NbC, NiAl, MoSi₂, TiSi₂, CoSi₂ and TiN, and 9 were too high. That misses our mark for the values. The other functionals erred alike. The cell's size and the search's limits explain a part. The rest, which wasn't tested, is probably that real samples are off stoichiometry, and diffuse by clusters of defects or along boundaries. So diffusion in a real film may be many decades faster. The barrier wasn't checked apart from the other terms. In tests, a final mesh 1.6 times as dense moved 9 barriers by 0.01 eV on average (0.4% of their size, and 0.03 eV at most), and 21 vacancies' formation energies by 0.03 eV on average (1.4% of their size, and 0.13 eV at most). Cells of twice the size moved 14 barriers by 0.09 eV on average (3.0% of their size, and 0.39 eV at most), and 12 vacancies' formation energies by 0.07 eV on average (2.3% of their size, and 0.29 eV at most). VASP in our DFT code's place moved 7 barriers by 0.01 eV on average (0.3% of their size, and 0.02 eV at most), and 4 vacancies' formation energies by 0.01 eV on average (0.3% of their size, and 0.02 eV at most). The search can miss a lower path or form. Of 53 routes that a test searched again, twice as hard and with other potentials, 4 ended with a saddle or a resting form over 0.1 eV lower, and 2 with one that much higher, by up to 23% of the barrier. Binding energies are less sure in proportion. The denser mesh moved 7 of them by 0.03 eV on average (9% of their size, and 0.06 eV at most), and the larger cells moved 10 by 0.04 eV (10%, and 0.14 eV at most).", "doubts": ["Some of these results are doubtful; see the notes after them."], "host": {"name": "IrAl", "structure": "CsCl type", "space_group": "Pm-3m (221)", "r²SCAN lattice constants, Å": [2.994, 2.994, 2.994], "r²SCAN bulk modulus, GPa": 250, "supercell": "108 sites, at least 12.7 Å from their images", "formation energy, eV per atom": {"r²SCAN": -1.04, "PBEsol": -0.93, "RPBE": -0.92, "optB86b-vdW": -0.93}, "r²SCAN mean Bader charges, e": {"Ir": -2.33, "Al": 2.33}}, "values": {"migration barrier, eV": {"r²SCAN": 4.18, "PBEsol": 4.03, "RPBE": 3.61, "optB86b-vdW": 3.73}, "vacancy's formation energy, eV": {"against pure Ir": {"r²SCAN": 0.61, "PBEsol": 0.62, "RPBE": 0.56, "optB86b-vdW": 0.57}}, "binding energy of the lowest pair, eV": {"r²SCAN": 1.04, "PBEsol": 0.91, "RPBE": 0.83, "optB86b-vdW": 0.87}, "activation energy at a fixed concentration of vacancies, eV": {"r²SCAN": 3.14, "PBEsol": 3.12, "RPBE": 2.77, "optB86b-vdW": 2.86}, "r²SCAN binding energy of a pair 4.23 Å apart, partly with the quicker settings, eV": 0.49, "the path's highest hop that moves the guest": {"in which": "the guest moves 1.44 Å", "its top over the lowest pair, eV": {"r²SCAN": 0.92, "PBEsol": 0.93, "RPBE": 0.89, "optB86b-vdW": 0.94}}, "directions": "That barrier is for travel in all three dimensions.", "agreement": "r²SCAN, PBEsol, RPBE and optB86b-vdW put the migration barrier from 3.61 to 4.18 eV, a spread of 14% of r²SCAN's value."}, "rates": {"about": "Each is log₁₀ of a rate in s⁻¹, as ν exp(−E/kT) with that functional's energy. ν is 3 THz, the frequency in a sine-shaped well of the limiting hop's r²SCAN height, length and mass. That leaves out the entropy and the number of equivalent hops, which can add two or more decades, and an error of 0.1 eV is 0.75 decades at 400 °C.", "one pair's passages over the highest saddle": {"100 °C": {"r²SCAN": -44.0, "PBEsol": -42.0, "RPBE": -36.2, "optB86b-vdW": -37.9}, "400 °C": {"r²SCAN": -18.8, "PBEsol": -17.7, "RPBE": -14.5, "optB86b-vdW": -15.4}, "800 °C": {"r²SCAN": -7.2, "PBEsol": -6.5, "RPBE": -4.5, "optB86b-vdW": -5.0}}}, "the lowest form, in r²SCAN": {"form": "The guest is on a site of Ir, 0.64 Å from its centre. Empty or shared sites: Al (1.9 Å from the guest), Ir (4.5 Å from the guest). An atom of Al (3.0 Å from the guest) lies off the sites, 2.45 Å from an atom of Ir.", "guest's nearest atoms' distances, Å": {"Al": [2.71, 2.72, 2.72, 2.96, 2.96, 2.97, 3.01, 3.17], "Ir": [2.79, 2.79, 2.8, 3.4, 3.4, 3.4]}, "guest's Bader charge, e": 0.86, "guest's Bader volume, Å³": 18.3, "guest's moment, μB": 0.0, "relaxation volume, Å³": 14.5, "atoms around the guest (x y z from it, Å)": "Al -1.23 1.23 -2.08; Al -1.23 -2.08 1.24; Al 2.09 1.23 1.24; Ir 0.47 2.71 -0.46; Ir -2.71 -0.47 -0.46; Ir 0.47 -0.47 2.72; Al -1.15 -1.93 -1.93; Al 1.93 1.15 -1.93; Al 1.93 -1.93 1.16; Al -1.74 1.74 1.74; Al 1.83 -1.83 -1.82; Ir 0.37 -0.37 -3.36; Ir 3.37 -0.37 -0.36; Ir 0.37 -3.37 -0.36"}, "the highest saddle, in r²SCAN": {"on a hop in which": "an atom of Ir moves 3.24 Å", "guest's nearest atoms' distances, Å": {"Ir": [2.41, 2.81, 2.81, 2.83, 2.83, 2.94], "Al": [2.9, 2.9, 2.96, 3.02, 3.1]}, "guest's Bader charge, e": 1.19, "guest's Bader volume, Å³": 16.5, "guest's moment, μB": 0.0, "relaxation volume, Å³": 22.2, "atoms around the guest (x y z from it, Å)": "Ir 1.70 -1.70 -0.03; Ir -1.94 -1.30 -1.56; Ir 1.30 1.94 -1.56; Ir -1.93 -1.24 1.65; Ir 1.24 1.93 1.65; Al -0.45 -2.87 0.06; Al 2.87 0.45 0.06; Ir -1.79 1.79 -1.47; Al -1.76 1.76 1.61; Al -0.28 0.28 -3.00; Al -0.22 0.22 3.08; Al -0.23 3.31 0.02; Al -3.31 0.23 0.02"}, "path": {"about": "Energies here are r²SCAN's with the quicker settings, over form A, which is the lowest with the final ones. These hops can be repeated without end, and each round advances the guest by 2.12 Å along [1 0 1] on average.", "forms": {"A": {"energy, eV": 0.0, "form": "The guest is on a site of Ir, 0.64 Å from its centre. Empty or shared sites: Al (1.9 Å from the guest), Ir (4.5 Å from the guest). An atom of Al (3.0 Å from the guest) lies off the sites, 2.45 Å from an atom of Ir."}, "B": {"energy, eV": 0.63, "form": "The guest is on a site of Al, 0.34 Å from its centre. Empty or shared site: Ir (2.3 Å from the guest). An atom of Al (3.0 Å from the guest) stands on a site of Ir."}, "C": {"energy, eV": 0.48, "form": "The guest is on a site of Al, 0.29 Å from its centre. Empty or shared site: Ir (2.3 Å from the guest). An atom of Al (2.9 Å from the guest) stands on a site of Ir."}, "D": {"energy, eV": 0.56, "form": "The guest lies off the sites, 0.86 Å from the nearest. Empty or shared sites: Ir (0.9 Å from the guest), Al (1.7 Å from the guest). An atom of Al (3.2 Å from the guest) stands on a site of Ir."}, "E": {"energy, eV": 0.55, "form": "The guest is on a site of Ir, 0.09 Å from its centre. Empty site: Ir (4.1 Å from the guest)."}}, "hops": [{"from": "A", "to": "B", "in which": "the guest moves 1.61 Å and an atom of Al moves 1.58 Å", "top, eV": 0.83}, {"from": "B", "to": "C", "in which": "an atom of Ir moves 3.24 Å", "top, eV": 4.19}, {"from": "C", "to": "D", "in which": "the guest moves 1.44 Å", "top, eV": 0.91}, {"from": "D", "to": "E", "in which": "an atom of Al moves 1.77 Å", "top, eV": 0.66}, {"from": "E", "to": "D", "in which": "an atom of Al moves 1.77 Å", "top, eV": 0.66}, {"from": "D", "to": "C", "in which": "the guest moves 1.44 Å", "top, eV": 0.91}, {"from": "C", "to": "C", "in which": "an atom of Al moves 2.69 Å and an atom of Al moves 2.69 Å", "top, eV": 2.75}, {"from": "C", "to": "B", "in which": "an atom of Ir moves 3.24 Å", "top, eV": 4.19}, {"from": "B", "to": "A", "in which": "the guest moves 1.61 Å and an atom of Al moves 1.58 Å", "top, eV": 0.83}]}, "notes_on_the_results": {"doubts": ["In r²SCAN this ideal crystal would gain by forming vacancies at any chemical potentials, so a real one probably differs from it, and nothing is given for an equilibrium.", "In r²SCAN the guest and a vacancy on the Ir sites still attract by 0.49 eV when 4.23 Å apart. If that comes from the cell's size, that site's solution, binding and activation energies are off by up to as much.", "A host atom's hop limits the path, and atoms can take wrong sites well under its top. Cycles with two host atoms on wrong sites weren't tried, so the barrier is an upper bound.", "The host's atoms are arranged otherwise in the lowest pair than round the lone vacancy. The other methods take r²SCAN's choice for each, which may itself make their binding energies differ."]}, "run_times": ["r²SCAN relaxation of the perfect supercell, in our DFT code (108 atoms): 48 s on 16 vCPUs (AMD EPYC).", "r²SCAN single points at the full cutoff, on the fine mesh with a search for lower electronic states, and on the coarse mesh, in our DFT code, 7 runs (107 to 108 atoms): 33 to 57 s each on one H100.", "single points in PBEsol, RPBE, optB86b-vdW, in our DFT code, 4 runs (107 to 108 atoms): 11 to 25 s each on one H100.", "relaxations of a reference crystal or molecule in each functional, in our DFT code, 8 runs (1 to 4 atoms): 6 to 107 s each on 8 vCPUs (AMD EPYC, Intel Xeon).", "a search for forms and paths with the learned potential PET-OMat-S 1.0, which only proposes structures (107 atoms): 484 s on 8 vCPUs (Intel Xeon).", "a stretch of the search for the lowest path, which is many r²SCAN relaxations and elastic bands, in our DFT code (107 atoms): 121 s on one H100.", "a search for single sites' forms with the learned potential PET-OMat-S 1.0, which only proposes structures, 2 runs (107 to 108 atoms): 57 to 259 s each on 4 vCPUs (AMD EPYC, Intel Xeon).", "r²SCAN relaxations of one site, in our DFT code, 2 runs (107 to 108 atoms): 35 to 116 s each on 8 vCPUs (AMD EPYC, Intel Xeon Platinum 8488C)."]}